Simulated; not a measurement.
{"formula": "Sr2CaWO6", "space_group": "P2_1/c", "property": "vacancy", "of": {"defect": "W vacancy", "charge": 0}, "method": {"name": "r²SCAN supercell, relaxed in a fixed cell", "program": "dft", "known_error": "In 25 pure metals the vacancy's energy was 0.3 eV from the measured one on average and up to 1.1 eV off, and five vacancies other than O's in compounds with a gap were 0.2 to 1.1 eV too low; no alloy or metallic compound was checked, and of magnetic compounds only two oxides, whose O vacancies were 0.3 and 0.9 eV too high."}, "notes": ["Those differ slightly, which adds to the error of any difference between the runs, and can by itself fail a check.", "It is in a supercell of 80 atoms that repeats every 11.5 Å.", "In the compound the chemical potential of W is at most its element's, and wherever it is lower, the vacancy costs less by as much.", "Only the neutral defect was calculated, though in a crystal with a gap a charged one may cost less.", "The values leave out spin–orbit coupling.", "The remaining notes are on the crystal's structure and ground state.", "In a wide-gap oxide of Ti, V, Nb, Ta, Mo or W, the gap in r²SCAN is typically 0 to 15% below the measured edge of absorption, by our tests."], "caution": "Some of these results are doubtful; see the notes after them.", "structure": {"cell": {"a": 5.759, "b": 5.876, "c": 10.026, "beta": 125.22}, "sites": [["Sr", "4e", 0.2391, 0.0426, 0.7485], ["Ca", "2a", 0, 0, 0], ["W", "2d", 0.5, 0, 0.5], ["O", "4e", 0.1918, 0.1874, 0.4602], ["O", "4e", 0.2691, 0.7325, 0.4524], ["O", "4e", 0.3557, 0.0271, 0.2733]], "relaxed_in": "r²SCAN", "starting_structure": "a measured one from the Crystallography Open Database"}, "values": {"formation_energy_with_its_atom_put_in_its_element_eV": 16.08, "element_as": "bcc W (space group Im-3m)", "change_of_net_moment_muB": 0.0}, "ground_state": {"method": "r²SCAN", "program": "dft", "energy_above_hull_meV_per_atom": 0, "magnetic_order": "none"}, "notes_on_the_results": {"notes": ["With no atom moved, it would take 23.56 eV in a run without spin, and perhaps far less with spin.", "Relaxing moves the nearest atoms: 6 O by between 0.06 Å inwards and 0.17 Å outwards. That counts only the distance from the site, and the whole move is up to 1.23 Å. The distances that shorten by 0.4 Å or more, to under 3.6 Å, are 1 Ca–Sr from 3.78 to 3.31 Å, 2 O–Sr from 3.36 to 2.47 Å, 1 O–Sr from 3.57 to 2.48 Å, 1 O–Sr from 3.55 to 2.61 Å, 1 O–Sr from 3.40 to 2.65 Å, 2 O–Sr from 3.40 to 2.87 Å and 7 more, which may include new bonds.", "The crystal's gap in r²SCAN is 3.59 eV, and the vacancy leaves 12.0 electrons in it, about 1.0 eV above the valence band (from 0.6 to 1.3 eV in this cell).", "A learned potential (PET-OMat) gave DFT its first guess. It also pushed the atoms around this vacancy to look for other minima, and the lowest that it reached in that way led DFT to the form that counts. Such a search can miss a still lower one. Nine further starting structures for DFT had a new bond or two between the vacancy's anions, or one anion moved into the empty site. Those gave no clearly lower form. Also relaxed: the same site from a starting structure with bonded anions, 0.35 eV higher (its largest move is O's 1.48 Å, its shortest new contact is O–O at 1.37 Å and its highest filled level lies about 1.2 eV above the valence band); the same site from a starting structure with bonded anions, 0.57 eV higher (its largest move is O's 1.62 Å, its shortest new contact is O–O at 1.41 Å and its highest filled level lies about 0.9 eV above the valence band); the same site from a starting structure with bonded anions, 0.61 eV higher (its largest move is O's 1.50 Å, its shortest new contact is O–O at 1.44 Å and its highest filled level lies about 0.9 eV above the valence band); the same site from a starting structure with bonded anions, 0.69 eV higher; the same site from a starting structure with an anion in the empty site, 0.73 eV higher; the same site from the undistorted crystal, 0.83 eV higher; the same site from a starting structure with an anion in the empty site, 0.91 eV higher; the same site from a starting structure with bonded anions, 0.96 eV higher."]}, "run_times": {"this_property": ["The learned potential PET-OMat, relaxations of a supercell with a vacancy (79 atoms, 1 defect position): 1.9 min on 16 vCPUs (AMD EPYC).", "r²SCAN relaxation in a fixed cell, 18 runs (6 k-points): from 34 s (80 atoms, 6 steps) to 2.4 min (79 atoms, spin-polarised, 13 steps) on 16 vCPUs (AMD EPYC), summing to 25 min.", "r²SCAN single point, 23 runs (79 atoms): from 17 s (6 k-points) to 47 s (6 k-points, spin-polarised) on 16 vCPUs (AMD EPYC), summing to 14 min.", "r²SCAN single point, 2 runs (20 atoms): 7 s (24 k-points) and 26 s (64 k-points) on 4 vCPUs.", "r²SCAN single point, 10 runs (79 atoms, 6 k-points, spin-polarised): 1.8 to 5.2 min each on 16 vCPUs (AMD EPYC), summing to 30 min.", "r²SCAN relaxation in a fixed cell, 2 runs (79 atoms, 6 k-points, spin-polarised, 13 steps): 19 to 20 min each on 16 vCPUs (AMD EPYC).", "Together these used 29 vCPU-hours.", "Its runs, timed or not, include those on the perfect crystal, but not any shared ones behind its element's energy."]}}